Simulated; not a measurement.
{"series": "Core levels of the products of the adsorption of the methylsilanes on bare Cu₂O(111)", "what_changes": "the number of methyl groups", "about": "These values are gathered from the members' own records, and the series may have further members that aren't given here. A pair of members is compared in the methods that have both. The methods disagree on it if two put it in opposite orders, each by more than any stated margin, and it's otherwise too close to tell if one is within that margin. Signs are counted likewise. A percentage is null where the mean size is within the margin. Agreement between methods doesn't show that they're right.", "quantities": [{"quantity": "Si 2p3/2 binding energy from the clean face's vacuum level, in eV", "methods_and_checks": ["Plane-wave PAW DFT in VASP 6.6.1, as the difference of total energies with and without a core hole, corrected on a surface for the hole's periodic images. Each functional takes the same structure, which r²SCAN+rVV10 in our DFT code relaxed, mostly from a learned potential's proposal. Each element's binding energies are tied to one measured line, so the functionals' agreement on their size shows little, and it's their changes between members that test them. The runs have a frozen core, and on our test molecules r²SCAN's 2p shifts of Al, Si, P and S were on average 6 to 7% larger than all-electron PySCF's, by up to 0.6 eV, and some metals' were off by as large a share or more. A small shift whose initial- and final-state parts nearly cancel can be off by a larger one. A member with unlike atoms of an element gives the sort that its note names. Unless the quantity names an element, that atom can be of another element from one member to the next, as the one that binds comes first. Outside metals each face has its own zero, its vacuum level, so a change of binding energy between faces includes that of their potentials, and spectra wouldn't show it as it stands. Members can differ in their site and coverage, and their own records have the known errors."], "members": [{"member": "SiH4", "note": "2p3/2 of Si in SiH3, bonded to 3 H, and to O and Cu of the surface; its own record has a doubt; its sort is unchecked against measurements", "r²SCAN": 106.36, "HSE06": 106.53, "PBEsol": 106.27}, {"member": "SiHMe3", "note": "2p3/2 of Si in C3H9Si, bonded to 3 C, and to O of the surface; its own record has a doubt; its sort is unchecked against measurements", "r²SCAN": 106.5, "HSE06": 106.56, "PBEsol": 106.43}], "agreement": {"margin": 0.1, "all methods": {"on_each_member's_sign": {"agree": 2, "disagree": 0}, "on_each_pair's_order": {"agree": 0, "disagree": 0, "too_close_to_tell": 1}}, "HSE06 against r²SCAN": {"on_each_member's_sign": {"agree": 2, "disagree": 0}, "on_each_pair's_order": {"agree": 0, "disagree": 0, "too_close_to_tell": 1}, "mean_difference": 0.115, "mean_absolute_difference_as_percent_of_the_mean_size": 0.1, "mean_absolute_difference_in_changes_between_members_as_percent_of_their_mean_size": 78.6}, "PBEsol against r²SCAN": {"on_each_member's_sign": {"agree": 2, "disagree": 0}, "on_each_pair's_order": {"agree": 1, "disagree": 0}, "mean_difference": -0.08, "mean_absolute_difference_as_percent_of_the_mean_size": 0.1, "mean_absolute_difference_in_changes_between_members_as_percent_of_their_mean_size": 14.3}}}, {"quantity": "shift of the named atom's line from the free molecule's, in eV", "methods_and_checks": ["Plane-wave PAW DFT in VASP 6.6.1, as the difference of total energies with and without a core hole, corrected on a surface for the hole's periodic images. Each functional takes the same structure, which r²SCAN+rVV10 in our DFT code relaxed, mostly from a learned potential's proposal. Each element's binding energies are tied to one measured line, so the functionals' agreement on their size shows little, and it's their changes between members that test them. The runs have a frozen core, and on our test molecules r²SCAN's 2p shifts of Al, Si, P and S were on average 6 to 7% larger than all-electron PySCF's, by up to 0.6 eV, and some metals' were off by as large a share or more. A small shift whose initial- and final-state parts nearly cancel can be off by a larger one. A member with unlike atoms of an element gives the sort that its note names. Unless the quantity names an element, that atom can be of another element from one member to the next, as the one that binds comes first. Outside metals each face has its own zero, its vacuum level, so a change of binding energy between faces includes that of their potentials, and spectra wouldn't show it as it stands. Members can differ in their site and coverage, and their own records have the known errors."], "members": [{"member": "SiH4", "note": "2p3/2 of Si in SiH3, bonded to 3 H, and to O and Cu of the surface; counted from free SiH4's Si bonded to 4 H; its own record has a doubt; its sort is unchecked against measurements", "r²SCAN": -0.74, "HSE06": -0.57, "PBEsol": -0.83}, {"member": "SiHMe3", "note": "2p3/2 of Si in C3H9Si, bonded to 3 C, and to O of the surface; counted from free SiHMe3's Si bonded to H and 3 C; its own record has a doubt; its sort is unchecked against measurements", "r²SCAN": 0.53, "HSE06": 0.57, "PBEsol": 0.44}], "agreement": {"margin": 0.1, "all methods": {"on_each_member's_sign": {"agree": 2, "disagree": 0}, "on_each_pair's_order": {"agree": 1, "disagree": 0}}, "HSE06 against r²SCAN": {"on_each_member's_sign": {"agree": 2, "disagree": 0}, "on_each_pair's_order": {"agree": 1, "disagree": 0}, "mean_difference": 0.105, "mean_absolute_difference_as_percent_of_the_mean_size": 16.5, "mean_absolute_difference_in_changes_between_members_as_percent_of_their_mean_size": 10.2}, "PBEsol against r²SCAN": {"on_each_member's_sign": {"agree": 2, "disagree": 0}, "on_each_pair's_order": {"agree": 1, "disagree": 0}, "mean_difference": -0.09, "mean_absolute_difference_as_percent_of_the_mean_size": 14.2, "mean_absolute_difference_in_changes_between_members_as_percent_of_their_mean_size": 0.0}}}, {"quantity": "shift from the substrate's own line, of a surface atom that the species has changed, in eV", "methods_and_checks": ["Plane-wave PAW DFT in VASP 6.6.1, as the difference of total energies with and without a core hole, corrected on a surface for the hole's periodic images. Each functional takes the same structure, which r²SCAN+rVV10 in our DFT code relaxed, mostly from a learned potential's proposal. Each element's binding energies are tied to one measured line, so the functionals' agreement on their size shows little, and it's their changes between members that test them. The runs have a frozen core, and on our test molecules r²SCAN's 2p shifts of Al, Si, P and S were on average 6 to 7% larger than all-electron PySCF's, by up to 0.6 eV, and some metals' were off by as large a share or more. A small shift whose initial- and final-state parts nearly cancel can be off by a larger one. A member with unlike atoms of an element gives the sort that its note names. Unless the quantity names an element, that atom can be of another element from one member to the next, as the one that binds comes first. Outside metals each face has its own zero, its vacuum level, so a change of binding energy between faces includes that of their potentials, and spectra wouldn't show it as it stands. Members can differ in their site and coverage, and their own records have the known errors."], "members": [{"member": "SiH4", "note": "2p3/2 of surface Cu bonded to H and O, and to Si of the species; its own record has a doubt; its sort is unchecked against measurements", "r²SCAN": 0.71, "HSE06": 0.75, "PBEsol": 0.69}, {"member": "SiHMe3", "note": "1s of surface O bonded to H and Cu, and to Si of the species; its own record has a doubt; its sort is unchecked against measurements", "r²SCAN": 2.2, "HSE06": 2.24, "PBEsol": 1.91}], "agreement": {"margin": 0.1, "all methods": {"on_each_member's_sign": {"agree": 2, "disagree": 0}, "on_each_pair's_order": {"agree": 1, "disagree": 0}}, "HSE06 against r²SCAN": {"on_each_member's_sign": {"agree": 2, "disagree": 0}, "on_each_pair's_order": {"agree": 1, "disagree": 0}, "mean_difference": 0.04, "mean_absolute_difference_as_percent_of_the_mean_size": 2.7, "mean_absolute_difference_in_changes_between_members_as_percent_of_their_mean_size": 0.0}, "PBEsol against r²SCAN": {"on_each_member's_sign": {"agree": 2, "disagree": 0}, "on_each_pair's_order": {"agree": 1, "disagree": 0}, "mean_difference": -0.155, "mean_absolute_difference_as_percent_of_the_mean_size": 10.7, "mean_absolute_difference_in_changes_between_members_as_percent_of_their_mean_size": 18.1}}}]}